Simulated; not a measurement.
{"formula": "Pd8AuAs2", "space_group": "C2/m", "property": "orbital make-up of the electronic states", "method": {"name": "r²SCAN, with Löwdin's projections of the states", "program": "our DFT code", "known_error": "In our tests on 61 crystals, our DFT code and VASP agreed within 0.05 eV on a centre and 1 point on a share nine times in ten, but another choice of orbitals often changes a share by 10 to 60% of itself, and typically moves a centre by 0.1 eV, or by 0.3 for an early metal's d and 0.7 for a metal's p."}, "notes": ["Our DFT code projects the states on free atoms' orbitals, made orthogonal by Löwdin's method, and our own script averages over energy, so counts and shares are approximate.", "A shell's centre is the mean energy of the middle 80% of its filled states, over all its element's atoms, and its marks are the means around their 10% and 90% points. Its count includes its share of the bonds, so a formally empty shell has one too.", "Energies are from the Fermi level, and states are counted down to −12 eV, or −17 for As 4s and As 4p. A shell may have gaps between its marks, so its centre is a mean and needn't be a level. Weight in a distant band can pull a mark far out, and the centre too.", "Densities of states are of both spins, and are converged to about 5%, except beside narrow peaks and in dips. Those at the Fermi level are averaged over about 0.1 eV, so beside a steep edge they take in its tail.", "The rest of the states lies in shells that aren't named, such as most elements' outer s, or in no orbital, as between the atoms. Most metals' empty p shells aren't projected on, so their neighbours' counts and shares take in part of that weight.", "These states are calculated without spin–orbit coupling, which would split Au 5d."], "structure": {"cell": {"a": 7.406, "b": 11.062, "c": 4.476, "beta": 106.47}, "sites": [["Pd", "4g", 0, 0.2438, 0], ["Pd", "4i", 0.3825, 0, 0.1786], ["Pd", "8j", 0.1958, 0.1253, 0.5932], ["Au", "2a", 0, 0, 0], ["As", "4h", 0, 0.3222, 0.5]], "relaxed_in": "r²SCAN", "starting_structure": "a calculated one from the Alexandria database"}, "values": {"filled_shells": {"Pd 4d": {"electrons_per_atom": 9.3, "centre_eV": -2.73, "lower_mark_eV": -5.0, "upper_mark_eV": -1.1}, "Au 5d": {"electrons_per_atom": 9.7, "centre_eV": -3.83, "lower_mark_eV": -5.0, "upper_mark_eV": -1.4}, "As 4s": {"electrons_per_atom": 1.6, "centre_eV": -12.43, "lower_mark_eV": -13.1, "upper_mark_eV": -5.3}, "As 4p": {"electrons_per_atom": 3.3, "centre_eV": -5.22, "lower_mark_eV": -6.6, "upper_mark_eV": -1.3}}, "states_at_the_fermi_level_per_eV_per_atom": 0.41, "mean_states_per_eV_per_atom_in_ranges_from_the_fermi_level": {"−1.5 to 0 eV": 1.11, "−0.3 to 0 eV": 0.48, "0 to 0.3 eV": 0.37, "0 to 1.5 eV": 0.36}, "shares_at_the_fermi_level_percent": {"Pd 4d": 55, "As 4p": 21, "Au 5d": 4, "As 4s": 3, "the rest": 17}, "states_at_the_fermi_level_per_eV_per_atom_of_its_element": {"Pd 4d": 0.31, "Au 5d": 0.18, "As 4s": 0.076, "As 4p": 0.47}}, "ground_state": {"method": "r²SCAN", "program": "our DFT code", "energy_above_hull_meV_per_atom": 37, "magnetic_order": "none"}, "notes_on_the_results": {"notes": ["Within 1.5 eV of the Fermi level the density of states, per eV and atom and averaged over about 0.1 eV, is highest (2.01) at the lower end of that range. Within 1.5 eV of the Fermi level it is lowest (0.32) at +0.60 eV."]}, "run_times": {"this_property": ["Our DFT code, r²SCAN single point with density of states (11 atoms, 288 k-points, 1,815-point k-mesh for the density of states): 37 s on 16 vCPUs (AMD EPYC)."]}}